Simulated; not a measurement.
{"formula": "C11H11ClN5O7Re", "space_group": "P-1", "property": "electric field gradients and quadrupole couplings", "method": {"name": "r²SCAN+rVV10", "program": "dft", "known_error": "In our tests on 74 crystals, 83 quadrupole couplings of various elements lay typically 10% from the measured ones, and within 25% four times in five, though small ones can be far off."}, "notes": ["The gradients are for atoms at rest. Vzz is the tensor's principal value of largest size. A coupling is the size of eQVzz/h, for the isotope's tabulated quadrupole moment Q (Stone, IAEA, INDC(NDS)-0833, 2021). A site's number counts its element's sites in the structure's order. The gradients are calculated with harder PAW data than usual, which can change the gradients at elements other than Re by about a tenth.", "Spin–orbit coupling is left out, which can move the gradients at and beside Re. In our tests it moved some heavy elements' by next to nothing, and Bi's in Bi₂Se₃ by over half.", "Our tests had no ²H, and no ¹⁴N in a molecule. Where water or a CH₃, NH₃ or NH₄ group turns, a measured coupling is an average, and can be far smaller.", "The remaining notes are on the crystal's structure and ground state.", "In a crystal of molecules, the gap in r²SCAN+rVV10 was typically 35 to 45% narrower than by G₀W₀ in our tests."], "caution": "Some of these results are doubtful; see the notes after them.", "structure": {"cell": {"a": 7.869, "b": 10.377, "c": 10.432, "alpha": 87.9, "beta": 95.94, "gamma": 109.37}, "sites": [["Re", "2i", 0.1412, 0.3553, 0.1898], ["C", "2i", 0.0552, 0.8112, 0.5642], ["C", "2i", 0.1154, 0.5256, 0.2302], ["C", "2i", 0.0938, 0.6941, 0.9038], ["C", "2i", 0.1065, 0.9367, 0.1335], ["C", "2i", 0.1604, 0.8911, 0.4669], ["C", "2i", 0.2461, 0.4285, 0.0344], ["C", "2i", 0.2828, -0.0052, 0.1032], ["C", "2i", 0.3215, 0.1352, 0.1164], ["C", "2i", 0.3227, 0.4885, 0.6115], ["C", "2i", 0.369, 0.6163, 0.5544], ["C", "2i", 0.4561, 0.3143, 0.3911], ["O", "2i", 0.0952, 0.6274, 0.2542], ["O", "2i", 0.2238, 0.1619, 0.6536], ["O", "2i", 0.2357, 0.723, 0.9593], ["O", "2i", 0.3043, 0.466, 0.9376], ["O", "2i", 0.3098, -0.0025, 0.7832], ["O", "2i", 0.4646, 0.2336, 0.8194], ["O", "2i", 0.5027, 0.1272, 0.6322], ["N", "2i", 0.0251, 0.2533, 0.3561], ["N", "2i", 0.0485, 0.0388, 0.1634], ["N", "2i", 0.1778, 0.1612, 0.153], ["N", "2i", 0.3994, 0.3946, 0.3059], ["N", "2i", 0.464, 0.4859, 0.6936], ["H", "2i", 0.0192, 0.8319, 0.1371], ["H", "2i", 0.0783, 0.9674, 0.8161], ["H", "2i", 0.1058, 0.9715, 0.433], ["H", "2i", 0.1561, 0.827, 0.3854], ["H", "2i", 0.2029, 0.4, 0.6001], ["H", "2i", 0.3004, 0.9365, 0.5077], ["H", "2i", 0.2905, 0.6534, 0.4808], ["H", "2i", 0.3707, 0.9427, 0.0757], ["H", "2i", 0.369, 0.2124, 0.41], ["H", "2i", 0.4441, 0.2178, 0.1014], ["H", "2i", 0.475, 0.4069, 0.7512], ["Cl", "2i", 0.3763, 0.1307, 0.7216]], "relaxed_in": "r²SCAN+rVV10", "starting_structure": "a measured one from the Crystallography Open Database"}, "values": {"sites": {"Re": {"Vzz_1e21_V_per_m2": 3.96, "asymmetry": 0.29, "Vzz_axis": "along its bonds to C and N", "isotope": "187Re", "quadrupole_coupling_size_MHz": 186, "highest_NQR_line_MHz": 54.9}, "C1": {"Vzz_1e21_V_per_m2": -5.65, "asymmetry": 0.01}, "C2": {"Vzz_1e21_V_per_m2": -7.3, "asymmetry": 0.01}, "C3": {"Vzz_1e21_V_per_m2": -7.4, "asymmetry": 0.04}, "C4": {"Vzz_1e21_V_per_m2": -3.02, "asymmetry": 0.45}, "C5": {"Vzz_1e21_V_per_m2": 2.44, "asymmetry": 0.13}, "C6": {"Vzz_1e21_V_per_m2": -7.41, "asymmetry": 0.03}, "C7": {"Vzz_1e21_V_per_m2": 2.43, "asymmetry": 0.51}, "C8": {"Vzz_1e21_V_per_m2": -2.87, "asymmetry": 0.8}, "C9": {"Vzz_1e21_V_per_m2": -3.08, "asymmetry": 0.54}, "C10": {"Vzz_1e21_V_per_m2": 2.11, "asymmetry": 0.38}, "C11": {"Vzz_1e21_V_per_m2": -2.68, "asymmetry": 0.83}, "O1": {"Vzz_1e21_V_per_m2": 0.58, "asymmetry": 0.75, "isotope": "17O", "quadrupole_coupling_size_MHz": 0.359, "highest_NQR_line_MHz": 0.099}, "O2": {"Vzz_1e21_V_per_m2": 19.5, "asymmetry": 0.01, "isotope": "17O", "quadrupole_coupling_size_MHz": 12.0, "highest_NQR_line_MHz": 3.61}, "O3": {"Vzz_1e21_V_per_m2": 0.59, "asymmetry": 0.15, "isotope": "17O", "quadrupole_coupling_size_MHz": 0.366, "highest_NQR_line_MHz": 0.109}, "O4": {"Vzz_1e21_V_per_m2": 0.48, "asymmetry": 0.44, "isotope": "17O", "quadrupole_coupling_size_MHz": 0.3, "highest_NQR_line_MHz": 0.087}, "O5": {"Vzz_1e21_V_per_m2": 19.6, "asymmetry": 0.04, "isotope": "17O", "quadrupole_coupling_size_MHz": 12.1, "highest_NQR_line_MHz": 3.64}, "O6": {"Vzz_1e21_V_per_m2": 19.5, "asymmetry": 0.07, "isotope": "17O", "quadrupole_coupling_size_MHz": 12.0, "highest_NQR_line_MHz": 3.61}, "O7": {"Vzz_1e21_V_per_m2": 19.2, "asymmetry": 0.01, "isotope": "17O", "quadrupole_coupling_size_MHz": 11.9, "highest_NQR_line_MHz": 3.56}, "N1": {"Vzz_1e21_V_per_m2": -4.5, "asymmetry": 0.12, "isotope": "14N", "quadrupole_coupling_size_MHz": 2.22, "highest_NQR_line_MHz": 1.73}, "N2": {"Vzz_1e21_V_per_m2": 6.24, "asymmetry": 0.91, "isotope": "14N", "quadrupole_coupling_size_MHz": 3.09, "highest_NQR_line_MHz": 3.02}, "N3": {"Vzz_1e21_V_per_m2": 7.25, "asymmetry": 0.3, "isotope": "14N", "quadrupole_coupling_size_MHz": 3.58, "highest_NQR_line_MHz": 2.96}, "N4": {"Vzz_1e21_V_per_m2": 7.19, "asymmetry": 0.3, "isotope": "14N", "quadrupole_coupling_size_MHz": 3.55, "highest_NQR_line_MHz": 2.93}, "N5": {"Vzz_1e21_V_per_m2": 6.28, "asymmetry": 0.94, "isotope": "14N", "quadrupole_coupling_size_MHz": 3.1, "highest_NQR_line_MHz": 3.06}, "H1": {"Vzz_1e21_V_per_m2": 2.83, "asymmetry": 0.08, "isotope": "2H", "quadrupole_coupling_size_MHz": 0.196, "highest_NQR_line_MHz": 0.15}, "H2": {"Vzz_1e21_V_per_m2": 2.82, "asymmetry": 0.21, "isotope": "2H", "quadrupole_coupling_size_MHz": 0.195, "highest_NQR_line_MHz": 0.156}, "H3": {"Vzz_1e21_V_per_m2": 2.71, "asymmetry": 0.06, "isotope": "2H", "quadrupole_coupling_size_MHz": 0.187, "highest_NQR_line_MHz": 0.143}, "H4": {"Vzz_1e21_V_per_m2": 2.62, "asymmetry": 0.05, "isotope": "2H", "quadrupole_coupling_size_MHz": 0.181, "highest_NQR_line_MHz": 0.138}, "H5": {"Vzz_1e21_V_per_m2": 2.88, "asymmetry": 0.08, "isotope": "2H", "quadrupole_coupling_size_MHz": 0.199, "highest_NQR_line_MHz": 0.153}, "H6": {"Vzz_1e21_V_per_m2": 2.59, "asymmetry": 0.05, "isotope": "2H", "quadrupole_coupling_size_MHz": 0.179, "highest_NQR_line_MHz": 0.136}, "H7": {"Vzz_1e21_V_per_m2": 2.95, "asymmetry": 0.06, "isotope": "2H", "quadrupole_coupling_size_MHz": 0.204, "highest_NQR_line_MHz": 0.156}, "H8": {"Vzz_1e21_V_per_m2": 2.9, "asymmetry": 0.06, "isotope": "2H", "quadrupole_coupling_size_MHz": 0.2, "highest_NQR_line_MHz": 0.153}, "H9": {"Vzz_1e21_V_per_m2": 2.89, "asymmetry": 0.08, "isotope": "2H", "quadrupole_coupling_size_MHz": 0.199, "highest_NQR_line_MHz": 0.153}, "H10": {"Vzz_1e21_V_per_m2": 2.8, "asymmetry": 0.08, "isotope": "2H", "quadrupole_coupling_size_MHz": 0.194, "highest_NQR_line_MHz": 0.149}, "H11": {"Vzz_1e21_V_per_m2": 2.95, "asymmetry": 0.19, "isotope": "2H", "quadrupole_coupling_size_MHz": 0.204, "highest_NQR_line_MHz": 0.163}, "Cl": {"Vzz_1e21_V_per_m2": 0.4, "asymmetry": 0.96, "isotope": "35Cl", "quadrupole_coupling_size_MHz": 0.791, "highest_NQR_line_MHz": 0.452}}}, "ground_state": {"method": "r²SCAN+rVV10", "program": "dft", "energy_above_hull_meV_per_atom": 465, "magnetic_order": "none"}, "notes_on_the_results": {"notes": ["By Löwdin's projections, Re's d orbitals hold 5.83 electrons, and dxy + dx²−y² − (dxz + dyz)/2 − dz² is +0.04, with z along the axis of Vzz. These counts move charge from anions to cations, so they compare only between sites with like neighbours, and to about 0.03 electron. A positive imbalance makes Vzz more positive, but uneven p orbitals, which aren't counted, often outweigh it.", "Where the asymmetry is near 1, Vzz's sign and axis say little.", "The remaining notes are on the crystal's structure and ground state.", "Its volume ends 9% smaller than in the measured structure from which it began. The calculation leaves out thermal and zero-point expansion."]}, "run_times": {"this_property": ["r²SCAN+rVV10 single point with electric field gradients (72 atoms, 60 k-points, 800 eV cutoff): 3.5 min on 16 vCPUs (Intel Xeon).", "r²SCAN+rVV10 single point (72 atoms, 60 k-points): 40 s on 16 vCPUs (AMD EPYC).", "Together these used 67 vCPU-minutes."]}}